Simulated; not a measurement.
{"formula": "LaFeGe3", "space_group": "I4mm", "property": "magnetic ordering temperature, exchange couplings and magnons", "method": {"name": "r²SCAN linear response, with a classical Monte Carlo", "program": "The DFT code and UppASD 6.0.2"}, "notes": ["The spins are turned slightly, with all the electrons free to relax, and the energy is mapped on E = −Σ J e·e over pairs of unit vectors, so a positive J favours parallel spins.", "The model leaves out anisotropy, which can hold a collinear order against a small gain.", "The Curie–Weiss temperature is much rougher than an ordering temperature, and can have the wrong sign where couplings compete.", "A coupling's neighbours are the number of such pairs that an atom of its first site has, on average.", "An element's sites are numbered as they come in the structure.", "The remaining notes are on the crystal's structure and ground state.", "r²SCAN puts the magnetic metals Cr, Fe and Co too low in energy beside many of their compounds, so one that has been made can seem unstable, most of all where that element is among its competing phases.", "r²SCAN can give a metal moments that are too large, or that the real one lacks, and can choose the wrong order."], "caution": "Some of these results are doubtful; see the notes after them.", "values": {"curie_temperature_K": null, "mean_field_temperature_K": null, "curie_weiss_temperature_K": 437, "model_keeps_the_order": false, "magnon_bandwidth_meV": null, "mean_spins_with_what_they_induce_μB": {"Fe": 1.19}, "chief_couplings": [{"pair": "Fe–Fe", "distance_Å": 4.4, "neighbours": 4, "J_meV": -0.37}, {"pair": "Fe–Fe", "distance_Å": 5.85, "neighbours": 8, "J_meV": 17.6}, {"pair": "Fe–Fe", "distance_Å": 6.23, "neighbours": 4, "J_meV": -0.9}, {"pair": "Fe–Fe", "distance_Å": 8.55, "neighbours": 16, "J_meV": -1.1}, {"pair": "Fe–Fe", "distance_Å": 8.81, "neighbours": 4, "J_meV": -1.6}, {"pair": "Fe–Fe", "distance_Å": 9.91, "neighbours": 2, "J_meV": 3.4}, {"pair": "Fe–Fe", "distance_Å": 12.27, "neighbours": 16, "J_meV": -0.7}]}, "structure": {"cell": {"a": 4.404, "c": 9.914}, "sites": [["La", "2a", 0, 0, 0], ["Fe", "2a", 0, 0, 0.33], ["Ge", "2a", 0, 0, 0.5633], ["Ge", "4b", 0, 0.5, 0.2404]], "relaxed_in": "r²SCAN", "starting_structure": "a measured one from the Crystallography Open Database"}, "ground_state": {"method": "r²SCAN", "program": "dft", "energy_above_hull_meV_per_atom": 32, "magnetic_order": "ferromagnetic"}, "notes_on_the_results": {"notes": ["In this calculation it is a metal. The moments on La (0.17 μB) and Ge1 (0.13 μB) count as induced, and not as spins. Induced moments are by Hirshfeld's partitioning.", "All of one atom's couplings add up to: Fe +113 meV. The model fades them out between 12 and 24 Å, and each sum is of the faded ones, though the chief couplings are given whole.", "Cooled in UppASD, the model ends in a spiral with a period of about 19 Å, 5.6 meV per spin below this order. That gain is 9.1% of the cooled state's energy. In that state the Fe–Fe pairs at 5.85 Å that are parallel in this order have a mean cosine of +0.75, and the Fe–Fe pairs at 12.27 Å that are parallel in this order have a mean cosine of −0.75.", "In a classical Monte Carlo (UppASD) the cooled state orders at 317 K, against 481 K in mean field. Since that state isn't the collinear order that was calculated, neither of its temperatures is given as a value. Couplings from small turns may not hold so far from the calculated order, so they suggest only that turning some spins would lower it. Moments this small change their size as they turn, which the model leaves out, so the temperatures may be wrong by a factor of two or more.", "The response is on a k-mesh of 1,024 points, with a smearing of 0.1 eV.", "A metal's distant couplings converge slowly. In our test on 142 metals of up to 16 atoms, by the force theorem, a k-mesh 1.5 times as fine, with the couplings faded out by 36 Å, changed the mean-field temperature by a median 1%. It changed those stiffnesses and magnon speeds that we would give as values by a median 3%, and one in ten by over 14%, and it reversed the order's stability against small turns in 9 of the metals."]}, "run_times": {"this_property": ["r²SCAN single point (5 atoms, 147 k-points, spin-polarised, light settings): 24 s on 4 vCPUs (Intel Xeon).", "r²SCAN single point with exchange couplings (5 atoms, 1,024 k-points, spin-polarised): 8.3 min on 4 vCPUs (Intel Xeon).", "UppASD, classical Heisenberg Monte Carlo temperature scan with the model's ground state (1 spin and 286 couplings per cell, supercells of some thousands of spins): 7.7 min on 2 vCPUs (AMD EPYC).", "Together these used 50 vCPU-minutes."]}}